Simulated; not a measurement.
{"formula": "CuAgAuAl", "space_group": "F-43m", "property": "Bader charges", "method": {"name": "r²SCAN, with Bader's analysis of the density", "program": "our DFT code", "known_error": "In our tests on over 100 crystals, our DFT code's and VASP's mean charges of an element differed by 0.01 e in the median, and by about 0.3 e at most, in perchlorates, where our DFT code's match a calculation with all the electrons."}, "notes": ["A Bader charge is not an oxidation state: in a salt it's usually smaller, and in an alloy it also counts how the atoms share the space.", "Our own script averages the atoms' charges, and gives any maximum of the density on a bond between two like atoms of a non-metal or metalloid to those atoms.", "Electrons between the atoms, as in an electride, count as an atom's unless the density has a maximum there.", "The values leave out spin–orbit coupling."], "structure": {"cell": {"a": 6.221}, "sites": [["Cu", "4a", 0, 0, 0], ["Ag", "4c", 0.25, 0.25, 0.25], ["Au", "4d", 0.75, 0.75, 0.75], ["Al", "4b", 0.5, 0.5, 0.5]], "relaxed_in": "r²SCAN", "starting_structure": "a calculated one from the Alexandria database"}, "values": {"mean_charges_e": {"Cu": 0.2, "Ag": -0.48, "Au": -1.43, "Al": 1.72}, "mean_basin_volumes_Å3": {"Cu": 11.8, "Ag": 17.9, "Au": 23.0, "Al": 7.5}}, "ground_state": {"method": "r²SCAN", "program": "our DFT code", "energy_above_hull_meV_per_atom": 61, "magnetic_order": "none"}, "run_times": {"this_property": ["Our DFT code, r²SCAN single point with Bader charges (4 atoms, 15×15×15 k-mesh): 16 s on 4 vCPUs (AMD EPYC)."]}}